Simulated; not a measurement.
{"series": "Exchange of hydroxide, oxide or water for L, with a charge of −1, and a proton, to give Nb(V) with 1 × L, at a net charge of 0", "what_changes": "the ligand L", "about": "These values are gathered from the members' own records, and the series may have further members that aren't given here. A pair of members is compared in the methods that have both. The methods disagree on it if two put it in opposite orders, each by more than any stated margin, and it's otherwise too close to tell if one is within that margin. Signs are counted likewise. A percentage is null where the mean size is within the margin. Agreement between methods doesn't show that they're right.", "quantities": [{"quantity": "log₁₀ K of exchange, with 12 outer waters", "methods_and_checks": ["Single points in def2-TZVPD and SMD water, with any CCSD(T) in a local approximation (DLPNO) and near its basis limit, on B3LYP-D4's structures and vibrations of the lowest forms that a learned potential proposed, at 25 °C. Any CCSD(T) has ωB97M-V's outer waters. All methods share their arrangements, which scatter by about 6 kJ/mol a solute, so small differences between members may be chance. We found too few measured constants of this sort to check it. As a rough guide, this is the check of our binding constants. Against 553 binding constants that were measured, or follow from measured constants, ωB97M-V's values with 12 outer waters were 2.5 powers of ten off on average (50% of their mean size), with a mean error of +1.8.", "The local approximation can err more for a metal's oxo ions than for other species. On seven such reactions it was within 0.04 eV of canonical CCSD(T) for four, and off by 1.0, 2.2 and 2.3 powers of ten for the rest, the last being for HMnO₄'s pKa with no outer waters, which it puts at −2.0 against the canonical −4.3 (about 50% off)."], "members": [{"member": "bromide, as Br⁻", "note": "[NbO(OH)₃(H₂O)₂] + Br⁻ + H⁺ ⇌ [NbOBr(OH)₂(H₂O)₂] + H₂O.", "PBE0-D3(BJ)": -1.0, "r²SCAN-D4": -2.7, "CCSD(T)": 1.3}, {"member": "chloride, as Cl⁻", "note": "[NbO(OH)₃(H₂O)₂] + Cl⁻ + H⁺ ⇌ [NbOCl(OH)₂(H₂O)₂] + H₂O.", "PBE0-D3(BJ)": -0.8, "r²SCAN-D4": -2.8, "CCSD(T)": 1.3}, {"member": "nitrate, as NO₃⁻", "note": "[NbO(OH)₃(H₂O)₂] + NO₃⁻ + H⁺ ⇌ [NbO(NO₃)(OH)₂(H₂O)₂] + H₂O.", "ωB97M-V": 2.3, "PBE0-D3(BJ)": 2.6, "r²SCAN-D4": 1.1, "CCSD(T)": 2.8}, {"member": "sulfate, as HSO₄⁻", "note": "[NbO(OH)₃(H₂O)₂] + HSO₄⁻ + H⁺ ⇌ [Nb(SO₄)(OH)₃(H₂O)₂] + H₂O.", "ωB97M-V": 4.5, "PBE0-D3(BJ)": 4.7, "r²SCAN-D4": 3.7}]}, {"quantity": "log₁₀ K of exchange, with no outer waters", "methods_and_checks": ["Single points in def2-TZVPD and SMD water, with any CCSD(T) in a local approximation (DLPNO) and near its basis limit, on B3LYP-D4's structures and vibrations of the lowest forms that a learned potential proposed, at 25 °C. Each species' form was chosen by ωB97M-V, allowing for outer waters, and so needn't be its lowest without them, or in another method. We found too few measured constants of this sort to check it. As a rough guide, this is the check of our binding constants. Against 553 binding constants that were measured, or follow from measured constants, ωB97M-V's values with no outer waters were 9.3 powers of ten off on average (185% of their mean size), with a mean error of +9.3.", "The local approximation can err more for a metal's oxo ions than for other species. On seven such reactions it was within 0.04 eV of canonical CCSD(T) for four, and off by 1.0, 2.2 and 2.3 powers of ten for the rest, the last being for HMnO₄'s pKa with no outer waters, which it puts at −2.0 against the canonical −4.3 (about 50% off)."], "members": [{"member": "bromide, as Br⁻", "note": "[NbO(OH)₃(H₂O)₂] + Br⁻ + H⁺ ⇌ [NbOBr(OH)₂(H₂O)₂] + H₂O.", "ωB97M-V": 2.8, "PBE0-D3(BJ)": 6.2, "r²SCAN-D4": 4.4, "LC-ωPBE-D3(BJ)": 6.2, "CCSD(T)": 6.4}, {"member": "chloride, as Cl⁻", "note": "[NbO(OH)₃(H₂O)₂] + Cl⁻ + H⁺ ⇌ [NbOCl(OH)₂(H₂O)₂] + H₂O.", "ωB97M-V": 6.7, "PBE0-D3(BJ)": 10.0, "r²SCAN-D4": 8.6, "LC-ωPBE-D3(BJ)": 10.1, "CCSD(T)": 10.4}, {"member": "nitrate, as NO₃⁻", "note": "[NbO(OH)₃(H₂O)₂] + NO₃⁻ + H⁺ ⇌ [NbO(NO₃)(OH)₂(H₂O)₂] + H₂O.", "ωB97M-V": -0.1, "PBE0-D3(BJ)": 2.4, "LC-ωPBE-D3(BJ)": 2.3, "CCSD(T)": 2.0}, {"member": "sulfate, as HSO₄⁻", "note": "[NbO(OH)₃(H₂O)₂] + HSO₄⁻ + H⁺ ⇌ [Nb(SO₄)(OH)₃(H₂O)₂] + H₂O.", "PBE0-D3(BJ)": 4.5, "r²SCAN-D4": 3.9, "LC-ωPBE-D3(BJ)": 4.3}]}, {"quantity": "the product's shortest bond from the centre to that ligand, in Å", "methods_and_checks": ["B3LYP-D4 in C-PCM water, with no outer waters. Each species' form was chosen by ωB97M-V, allowing for outer waters, and so needn't be its lowest without them, or in another method."], "members": [{"member": "bromide, as Br⁻", "note": "In [NbOBr(OH)₂(H₂O)₂].", "B3LYP-D4": 2.672}, {"member": "chloride, as Cl⁻", "note": "In [NbOCl(OH)₂(H₂O)₂].", "B3LYP-D4": 2.481}, {"member": "nitrate, as NO₃⁻", "note": "In [NbO(NO₃)(OH)₂(H₂O)₂].", "B3LYP-D4": 2.399}, {"member": "sulfate, as HSO₄⁻", "note": "In [Nb(SO₄)(OH)₃(H₂O)₂].", "B3LYP-D4": 1.999}]}]}